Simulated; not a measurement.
{"formula": "RbBrF6", "space_group": "R-3m", "property": "quasiparticle band gap", "method": {"name": "G₀W₀ from r²SCAN, without phonons or spin–orbit coupling, but for the values that name the coupling", "program": "dft", "known_error": "In our tests on 11 crystals to which it gave over 7 eV, G₀W₀ from r²SCAN missed the measured band gap by 0.45 eV on average and by up to 0.9, and was too wide in all five oxides and too narrow in three of four fluorides."}, "notes": ["For the gap with spin–orbit coupling, each band edge is moved as the coupling moves it in r²SCAN.", "Excitons absorb light below this gap: in our calculations on halides by 0.1 eV in a network with a narrow gap, as in PbI₂, and by 0.5 to 2.3 eV where the gap is wide or the complexes are separate, as in NaCl, LiF and Cs₂TiBr₆.", "The DFT code gives the quasiparticle levels, and our own scripts extrapolate them in plane waves and k-points and interpolate them onto a denser mesh of k-points.", "Coordinates of k are in the reciprocal axes of the conventional cell."], "structure": {"cell": {"a": 7.761, "c": 7.575}, "sites": [["Rb", "3a", 0, 0, 0], ["Br", "3b", 0, 0, 0.5], ["F", "18h", 0.1127, 0.8873, 0.6469]], "relaxed_in": "r²SCAN", "starting_structure": "a calculated one from the Materials Cloud three-dimensional crystals database, as copied in the data set Massive Atomic Diversity"}, "values": {"band_gap_eV": 7.46, "gap_type": "indirect, but nearly direct", "valence_top_at": "near k = (0, 0, 0.86)", "conduction_bottom_at": "zone-boundary point k = (0.5, 0, 0.5)", "least_direct_gap_eV": 7.51, "least_direct_gap_at": "near k = (0, 0.11, 0.81)", "numerical_error_eV": 0.09, "quasiparticle_weight_at_valence_top": 0.79, "quasiparticle_weight_at_conduction_bottom": 0.82, "gap_between_the_same_states_in_r²SCAN_eV": 4.23, "gap_between_the_same_states_with_bare_exchange_eV": 12.4, "band_gap_with_spin_orbit_eV": 7.26, "least_direct_gap_with_spin_orbit_eV": 7.28}, "ground_state": {"method": "r²SCAN", "program": "dft", "energy_above_hull_meV_per_atom": 0, "band_gap_eV": 4.23, "magnetic_order": "none"}, "notes_on_the_results": {"notes": ["Other k-points, in another valley or along a flat band, lie so near an edge in energy that whether the gap is direct is too close to tell. Taken at face value, the conduction band is 0.01 eV higher at a point near k = (0.06, 0.17, 0.56) than at the zone-boundary point k = (0.5, 0, 0.5).", "On 64 k-points, with the screening and the empty bands cut off at 100 eV, G₀W₀'s gap is an unconverged 7.21 eV. Extrapolating the mesh, from 16 and 64 points, changes that by −0.01 eV. Extrapolating the basis, by runs with harder PAW files and cutoffs of up to 260 eV on a coarser mesh, and by a remainder that is fitted to higher cutoffs in small cells, changes it by +0.26 eV. An edge lies between the mesh's points, where the correction is interpolated. The numerical error is about ±0.09 eV, mostly from the basis."]}, "run_times": {"this_property": ["G₀W₀@r²SCAN quasiparticle energies with their ground state, 6 runs (8 atoms): from 5 s (4 k-points, 328 bands, 100 eV screening cutoff) to 19 s (4 k-points, 1,288 bands, 260 eV screening cutoff) on 4 vCPUs, summing to 69 s.", "r²SCAN single point with band energies, 2 runs (8 atoms, 108 k-points): 5 s (bands at 7 k-points) and 6 s (bands at 4 k-points) on 4 vCPUs.", "r²SCAN+SOC single point with band energies (8 atoms, 108 k-points, with a search for the band edges over many further k-points): 6 s on 16 vCPUs (AMD EPYC).", "Together these used 6.9 vCPU-minutes."]}}